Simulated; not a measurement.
{"property": "binding energies and charge levels of a defect pair", "host": "wurtzite GaN", "formula": "GaN", "space_group": "P6_3mc", "defect": "Fe on a site of Ga next to Sc on a site of Ga", "symbol": "Fe_Ga–Sc_Ga", "method": "The defects' values and the gaps are calculated by DFT, and not measured. The main ones are the hybrid HSE06's, with r²SCAN's beside them where those were obtained. The program is the DFT code, a plane-wave PAW code, at 420 eV, with one mean-value k-point in each supercell. In every functional the cell is held at r²SCAN's lattice, and the host's sites and the distances between them are r²SCAN's. At each charge r²SCAN relaxed many starts in the small cell (sites, bonds made or broken, spins and random moves), and the best of those in the main cell. HSE06 then relaxed the best few at the charges that might be stable, with further starts where a carrier might settle on one atom. Charged cells have Kumagai and Oba's correction (Phys. Rev. B 89, 195205), by our own code, with the static permittivity. Band edges are the perfect crystal's in the same functional, a hybrid's from a coarse mesh plus r²SCAN's change to a fine one, and they aren't shifted to the measured gap. As a check of the size, r²SCAN's lowest structures were relaxed again in the large cell. There is no spin–orbit coupling, dispersion term or vibrational energy. Each run's spin is collinear and fixed. Open shells with no net spin were tried only on dangling bonds in a covalent crystal, or where some moments had turned over by themselves. Holes on separate anions were mostly tried only with parallel spins, so their net spin is undecided.", "known_error": "Against 60 measured levels of pairs, most of them in Si and none a deep one in an oxide, this method's HSE06 missed by 0.09 eV on average and by at most 0.42, so close levels or spins may be in the wrong order, and 14 of the 60 came out metastable or at or beyond a band's edge. Against 18 measured binding energies HSE06 missed by 0.21 eV on average and by at most 0.74, nearly always binding too strongly. Other functionals' values weren't checked against measurements. Levels in wide-gap oxides and nitrides are probably less sure, since they move with the share of exact exchange. The large cell moved about 95% of r²SCAN's levels and bindings by 0.09 eV or less, though it tends to move a layered host's further. Searching 61 defects again, with three times the random moves, found a lower state in HSE06 for 5 of them, by 0.2 to 0.5 eV, and at 7 of 183 stable charges.", "definitions": "The two parts are nearest neighbours of their kinds of site, and an interstitial lies beside its partner or on an atom beside it. A binding energy is the separate parts' energy less the pair's, so it's positive where they attract. At a fixed charge the parts share it in the cheapest way that their counted states allow, which may leave a hole (h⁺) or an electron (e⁻) to the crystal. At a given Fermi level each has its own stable charge, and electrons come and go at that level. A neutral defect is the lowest of its neutral state and its charged ones with their carriers given to the crystal, at the band's edge or self-trapped. Each charge has the lowest sites, shape and spin that were found for it, so a level may join states on unlike sites. Levels are thermodynamic. Stable charges, structures and unlabelled values are HSE06's. A level at or just beyond an edge is of a localised state, and may lie inside the real gap, above all where HSE06's is too narrow. Another functional's values are for the same charges, from its own valence band, and may lie outside its own gap. They're left out where no such state was obtained in it, or its lowest isn't counted. A state isn't counted if a carrier has over 30% of its weight spread on the far half of the atoms, so shallow, hydrogen-like levels are missing, and such a donor or acceptor shows as charged across the gap. Nor is one in which the host breaks down at an extreme charge, by joining its anions with more holes than the parts bring or by further atoms leaving their sites, though most that have a milder charge's shape do count, as do most pairs with v_O at +2. Such states weren't searched in full. A state's energy is its cell's less the perfect cell's, with its electrons exchanged at the valence band's top and no reservoir for its atoms. Its nearest atoms are in Å from its middle. An atom's moment is the spin in its share of the cell, which can be a neighbour's dangling bond's. A small v is a vacancy.", "notes_with_values_in_HSE06_unless_they_name_another_method": [], "band_gap_eV": {"HSE06": 3.2, "r2SCAN": 2.35}, "binding_energies": {"at_fixed_charge": [{"reaction": "Fe_Ga(0) + Sc_Ga(0) + h⁺ → Fe_Ga–Sc_Ga(+1)", "binding_eV": {"HSE06": 0.06}}, {"reaction": "Fe_Ga(0) + Sc_Ga(0) → Fe_Ga–Sc_Ga(0)", "binding_eV": {"HSE06": 0.04, "r2SCAN": 0.06, "r2SCAN_in_the_large_cell": 0.06}}, {"reaction": "Fe_Ga(-1) + Sc_Ga(0) → Fe_Ga–Sc_Ga(-1)", "binding_eV": {"HSE06": 0.09, "r2SCAN": 0.13, "r2SCAN_in_the_large_cell": 0.13}}], "by_fermi_level_in_HSE06": [{"fermi_level": "the valence band's top", "reaction": "Fe_Ga(0) + Sc_Ga(0) → Fe_Ga–Sc_Ga(+1) + e⁻", "binding_eV": {"HSE06": 0.06}}, {"fermi_level": "mid-gap", "reaction": "Fe_Ga(0) + Sc_Ga(0) → Fe_Ga–Sc_Ga(0)", "binding_eV": {"HSE06": 0.04}}, {"fermi_level": "the conduction band's bottom", "reaction": "Fe_Ga(-1) + Sc_Ga(0) → Fe_Ga–Sc_Ga(-1)", "binding_eV": {"HSE06": 0.09}}], "between_neutral_defects_in_HSE06": {"binding_eV": {"HSE06": 0.04}, "with_their_carriers_in_the_crystal": []}}, "stable_charges_in_HSE06": [1, 0, -1], "charge_transition_levels": [{"transition": "(+1/0)", "above_valence_band_eV": {"HSE06": 0.01, "r2SCAN": 0.0, "r2SCAN_in_the_large_cell": 0.0}, "below_conduction_band_in_HSE06_eV": 3.18}, {"transition": "(0/-1)", "above_valence_band_eV": {"HSE06": 2.71, "r2SCAN": 2.44, "r2SCAN_in_the_large_cell": 2.43}, "below_conduction_band_in_HSE06_eV": 0.49}], "parts_alone": {"Fe_Ga": {"stable_charges_in_HSE06": [0, -1], "charge_transition_levels": [{"transition": "(0/-1)", "above_valence_band_eV": {"HSE06": 2.75, "r2SCAN": 2.51, "r2SCAN_in_the_large_cell": 2.51}, "below_conduction_band_in_HSE06_eV": 0.45}]}, "Sc_Ga": {"stable_charges_in_HSE06": [0], "charge_transition_levels": []}}, "states": [{"method": "HSE06", "charge": 3, "stable_for_fermi_levels_eV": null, "net_spin_μB": 2, "structure": "One Fe lies on a 4-fold site of Ga, with 4 N at 1.73 to 1.77 Å. One Sc lies on a 4-fold site of Ga, with 4 N at 2.03 to 2.17 Å. Those two atoms are 3.17 Å apart. Its largest moments, in μB, are 2.15 on Fe.", "energy_eV": {"HSE06": 952.117}, "of_which_Kumagai_Oba_correction_eV": 1.554}, {"method": "HSE06", "charge": 2, "stable_for_fermi_levels_eV": null, "net_spin_μB": 3, "structure": "One Fe lies on a 4-fold site of Ga, with 4 N at 1.81 to 1.90 Å. One Sc lies on a 4-fold site of Ga, with 4 N at 2.04 to 2.15 Å. Those two atoms are 3.15 Å apart. Its largest moments, in μB, are 3.19 on Fe, 0.13 on N, -0.12 on N and -0.11 on N.", "energy_eV": {"HSE06": 951.399}, "of_which_Kumagai_Oba_correction_eV": 0.728}, {"method": "HSE06", "charge": 1, "stable_for_fermi_levels_eV": [0.0, 0.01], "net_spin_μB": 4, "structure": "One Fe lies on a 4-fold site of Ga, with 4 N at 1.86 to 1.94 Å. One Sc lies on a 4-fold site of Ga, with 4 N at 2.04 to 2.12 Å. Those two atoms are 3.19 Å apart. Its largest moments, in μB, are 3.70 on Fe, 0.17 on N, 0.16 on N and -0.13 on N.", "energy_eV": {"HSE06": 951.022}, "of_which_Kumagai_Oba_correction_eV": 0.208, "nearest_atoms": ["Fe -0.80 -1.38 0.02", "Sc 0.80 1.38 -0.02", "N -0.94 0.35 -0.66", "N -2.35 -2.24 -0.62", "N 0.80 -2.27 -0.60", "N -0.77 -1.36 1.96", "N 2.50 0.44 -0.63", "N 0.82 3.33 -0.63", "N 0.82 1.41 2.04"]}, {"method": "HSE06", "charge": 0, "stable_for_fermi_levels_eV": [0.01, 2.71], "net_spin_μB": 5, "structure": "One Fe lies on a 4-fold site of Ga, with 4 N at 1.94 to 1.97 Å. One Sc lies on a 4-fold site of Ga, with 4 N at 2.05 to 2.07 Å. Those two atoms are 3.21 Å apart. Its largest moments, in μB, are 4.11 on Fe, 0.17 on N, 0.17 on N, 0.16 on N and 0.16 on N.", "energy_eV": {"HSE06": 951.035}, "of_which_Kumagai_Oba_correction_eV": 0, "nearest_atoms": ["Fe -0.81 -1.39 0.02", "Sc 0.81 1.39 -0.02", "N -0.89 0.43 -0.66", "N -2.41 -2.31 -0.62", "N 0.83 -2.29 -0.62", "N -0.79 -1.36 1.99", "N 2.50 0.42 -0.65", "N 0.81 3.34 -0.65", "N 0.81 1.39 2.05"]}, {"method": "HSE06", "charge": -1, "stable_for_fermi_levels_eV": [2.71, 3.2], "net_spin_μB": 4, "structure": "One Sc lies on a 4-fold site of Ga, with 4 N at 2.00 to 2.10 Å. One Fe lies on a 4-fold site of Ga, with 4 N at 2.03 to 2.06 Å. Those two atoms are 3.11 Å apart. Its largest moments, in μB, are 3.62 on Fe.", "energy_eV": {"HSE06": 953.744}, "of_which_Kumagai_Oba_correction_eV": 0.114, "nearest_atoms": ["Sc 0.00 0.91 1.26", "Fe 0.00 -0.91 -1.26", "N 0.00 -1.04 0.79", "N -1.68 -1.85 -1.90", "N 1.68 -1.85 -1.91", "N 0.01 1.05 -1.89", "N -1.70 1.92 0.66", "N 1.71 1.92 0.67", "N 0.00 0.94 3.35"]}], "search": {"charges_tried": [-2, -1, 0, 1, 2, 3, 4], "r2SCAN_relaxations_in_the_small_cell": 344, "r2SCAN_relaxations_in_the_main_cell": 30, "HSE06_relaxations": 11}, "host_crystal": {"lattice": "relaxed in r²SCAN", "primitive_cell_Å": ["3.1830 0.0000 0.0000", "-1.5915 2.7566 0.0000", "0.0000 0.0000 5.1833"], "atoms_Å": ["Ga 0.0000 1.8377 0.0001", "Ga 1.5915 0.9189 2.5917", "N 0.0000 1.8377 1.9530", "N 1.5915 0.9189 4.5447"], "static_permittivity_in_r2SCAN_xx_yy_zz": [9.6, 9.6, 10.6], "supercells": {"small": {"atoms": 72, "nearest_image_Å": 9.9}, "main": {"atoms": 156, "nearest_image_Å": 12.6, "matrix": [[3, -1, 1], [-2, -3, 2], [1, -2, -2]], "k_point": [0.23, 0.27, 0.25]}, "large": {"atoms": 312, "nearest_image_Å": 16.4}}}, "run_times": ["search of many r²SCAN relaxations, four at a time, in the small cell, 9 runs (72 atoms): 738 to 2,651 s each on 16 vCPUs (AMD EPYC, Intel Xeon).", "r²SCAN relaxation, in the main cell, 35 runs: 49 to 609 s each on 8 vCPUs (AMD EPYC, Intel Xeon).", "HSE06 band edges, in the primitive cell (4 atoms): 11 s on 32 vCPUs (AMD EPYC).", "r²SCAN band edges, in the primitive cell, 2 runs (4 atoms): 6 to 9 s each on 32 vCPUs (AMD EPYC).", "HSE06 relaxation, in the main cell, 12 runs: 6 to 30 s each on one H100.", "r²SCAN relaxation, in the large cell: 58 s on 32 vCPUs (AMD EPYC).", "r²SCAN relaxation, in the large cell, 3 runs: 8 to 19 s each on one H100."]}